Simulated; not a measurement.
{"formula": "Cs3OsH7", "space_group": "Fmm2", "property": "electric field gradients and quadrupole couplings", "method": {"name": "r²SCAN", "program": "dft", "known_error": "These runs use's own PAW data, which differ from the ground state's."}, "notes": ["The gradients are for atoms at rest. Vzz is the tensor's principal value of largest size. A coupling is the size of eQVzz/h, for the isotope's tabulated quadrupole moment Q (Stone, IAEA, INDC(NDS)-0833, 2021). A site's number counts its element's sites in the structure's order.", "Spin–orbit coupling is left out, which can move the gradients at and beside Os. In our tests it moved some heavy elements' by next to nothing, and Bi's in Bi₂Se₃ by over half.", "We haven't compared a gradient at Os with measurement, so the known error doesn't cover it.", "Our tests had no ²H.", "The remaining notes are on the crystal's structure and ground state.", "The gap in r²SCAN is typically 20 to 30% too narrow, by our tests.", "With spin–orbit coupling a gap in r²SCAN is usually too narrow, so it needn't be nearer the real one than the gap without."], "values": {"sites": {"Cs1": {"Vzz_1e21_V_per_m2": 4.87, "asymmetry": 0.57, "isotope": "133Cs", "quadrupole_coupling_size_MHz": 0.404, "highest_NQR_line_MHz": 0.084}, "Cs2": {"Vzz_1e21_V_per_m2": -3.95, "asymmetry": 0.28, "isotope": "133Cs", "quadrupole_coupling_size_MHz": 0.328, "highest_NQR_line_MHz": 0.07}, "Os": {"Vzz_1e21_V_per_m2": -13.8, "asymmetry": 0.1, "Vzz_axis": "along b (towards a neighbouring H)", "isotope": "189Os", "quadrupole_coupling_size_MHz": 287, "highest_NQR_line_MHz": 144}, "H1": {"Vzz_1e21_V_per_m2": 1.32, "asymmetry": 0.12, "isotope": "2H", "quadrupole_coupling_size_MHz": 0.091, "highest_NQR_line_MHz": 0.071}, "H2": {"Vzz_1e21_V_per_m2": 1.1, "asymmetry": 0.0, "isotope": "2H", "quadrupole_coupling_size_MHz": 0.076, "highest_NQR_line_MHz": 0.057}, "H3": {"Vzz_1e21_V_per_m2": 1.36, "asymmetry": 0.06, "isotope": "2H", "quadrupole_coupling_size_MHz": 0.094, "highest_NQR_line_MHz": 0.072}, "H4": {"Vzz_1e21_V_per_m2": 1.33, "asymmetry": 0.1, "isotope": "2H", "quadrupole_coupling_size_MHz": 0.092, "highest_NQR_line_MHz": 0.071}}}, "structure": {"cell": {"a": 9.026, "b": 9.778, "c": 8.857}, "sites": [["Cs", "4a", 0, 0, 0], ["Cs", "8b", 0.25, 0.25, 0.2393], ["Os", "4a", 0, 0, 0.4844], ["H", "4a", 0, 0, 0.675], ["H", "8c", 0, 0.1774, 0.485], ["H", "8d", 0.106, 0, 0.3307], ["H", "8d", 0.1783, 0, 0.539]], "relaxed_in": "r²SCAN", "starting_structure": "a calculated one from the Alexandria database"}, "ground_state": {"method": "r²SCAN", "program": "dft", "energy_above_hull_meV_per_atom": 0, "magnetic_order": "none"}, "notes_on_the_results": {"notes": ["By Löwdin's projections in the DFT code, Os's d orbitals hold 7.10 electrons, and dxy + dx²−y² − (dxz + dyz)/2 − dz² is −0.55, with z along the axis of Vzz. These counts move charge from anions to cations, so they compare only between sites with like neighbours, and to about 0.03 electron. A positive imbalance makes Vzz more positive, but uneven p orbitals, which aren't counted, often outweigh it."]}, "run_times": {"this_property": ["r²SCAN single point with electric field gradients (11 atoms, 6×6×6 k-mesh): 36 s on 4 vCPUs (Intel Xeon).", "r²SCAN single point (11 atoms, 6×6×6 k-mesh): 9 s on 4 vCPUs (AMD EPYC).", "Together these used 3.0 vCPU-minutes."]}}